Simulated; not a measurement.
{"series": "Knocking Ti, kicked with one shared ligand, off TiN, along the normal", "what_changes": "the face and its ending, and with them the slab", "about": "These values are gathered from the members' own records, and the series may have further members that aren't given here. A pair of members is compared in the methods that have both. The methods disagree on it if two put it in opposite orders, each by more than any stated margin, and it's otherwise too close to tell if one is within that margin. Signs are counted likewise. A percentage is null where the mean size is within the margin. Agreement between methods doesn't show that they're right.", "quantities": [{"quantity": "the frozen removal energy, in eV", "methods_and_checks": ["In VASP, on few k-points. The energy to take the kicked atoms far away with every atom frozen, theirs and the slab's, as single points on the r²SCAN structure. The slab and the free atoms are each neutral, and each the lowest that a few starting spins led to. The other methods start from r²SCAN's electronic states, and only rVV10 has long-range dispersion. Nothing relaxes, so it's more than a desorption energy. It can't be measured."], "members": [{"member": "TiN(111), with a full layer of F in the places of the next N: TiF from atom 72, with 7 bonds to F, N and Ti", "r²SCAN": 7.41, "r²SCAN+rVV10": 7.85, "PBEsol": 8.6, "RPBE": 6.23}, {"member": "TiN(111), with a full layer of O in the places of the next N, and H on one O in three: TiO from atom 72, with 7 bonds to N, O and Ti", "note": "Its own record lists doubts.", "r²SCAN": 11.23, "r²SCAN+rVV10": 11.66, "PBEsol": 11.93, "RPBE": 9.46}, {"member": "TiN(111), with a full layer of O in the places of the next N: TiO from atom 72, with 7 bonds to N, O and Ti", "note": "Its own record lists doubts.", "r²SCAN": 12.03, "r²SCAN+rVV10": 12.46, "PBEsol": 12.6, "RPBE": 10.13}], "agreement": {"margin": 0.1, "all methods": {"on_each_member's_sign": {"agree": 3, "disagree": 0}, "on_each_pair's_order": {"agree": 3, "disagree": 0}}, "r²SCAN+rVV10 against r²SCAN": {"on_each_member's_sign": {"agree": 3, "disagree": 0}, "on_each_pair's_order": {"agree": 3, "disagree": 0}, "mean_difference": 0.433, "mean_absolute_difference_as_percent_of_the_mean_size": 4.2, "mean_absolute_difference_in_changes_between_members_as_percent_of_their_mean_size": 0.2}, "PBEsol against r²SCAN": {"on_each_member's_sign": {"agree": 3, "disagree": 0}, "on_each_pair's_order": {"agree": 3, "disagree": 0}, "mean_difference": 0.82, "mean_absolute_difference_as_percent_of_the_mean_size": 8.0, "mean_absolute_difference_in_changes_between_members_as_percent_of_their_mean_size": 13.4}, "RPBE against r²SCAN": {"on_each_member's_sign": {"agree": 3, "disagree": 0}, "on_each_pair's_order": {"agree": 3, "disagree": 0}, "mean_difference": -1.62, "mean_absolute_difference_as_percent_of_the_mean_size": 15.8, "mean_absolute_difference_in_changes_between_members_as_percent_of_their_mean_size": 15.6}}}]}